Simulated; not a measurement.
{"material": "amorphous SiO₂/largely crystalline HfO₂ with an oxide layer of 75% Gd and 25% Zr", "family": "dipole layers between amorphous silica and largely crystalline hafnia", "design": {"dopant": "Zr", "codopant": "Gd", "share": 75}, "added_cations_1e14_per_cm2": {"Gd": 5.44, "Zr": 1.81}, "method": "Learned potentials made this structure. NEP89 quenched the two films, and PET-MAD relaxed them, and then, with every mass set to 25 u, melted the middle of the stack at 5000 K, held it at 3200 K for 4.5 ps, cooled it to 1400 K in 9 ps and then to 100 K, and relaxed it. r²SCAN in VASP at 420 eV (PAW, Γ point, dipole correction) then relaxed it for up to 12 steps, towards 0.12 eV/Å. Atoms tagged 0 stayed where the potentials put them, and those tagged 2 moved as one body. A threshold shift is the vacuum step of a blank, which is the same stack with a layer of HfO₂, less this stack's. The learned potential is poor for open 4f shells, so it melted Y in place of Gd, and only the DFT relaxation tells the two apart. There Gd is trivalent, with its 4f electrons held in the core, so their levels are left out of the gap. Our DFT code has no PAW file of Eu, Gd or Yb with 4f in the core, so VASP calculated these cells. The undoped ones are our DFT code's.", "check_against_measurements": "This method missed its check: for six elements, differences between mean shifts were 0.32 V off, where 0.25 was allowed and predicting no change gives 0.44. That supports a large change's direction, and not its size. The other quantities are unchecked. Measured with Gd alone, in other stacks: about −0.35 V from a cap of unknown dose, though +0.11 V without the gate's silicon overlayer (Caraveo-Frescas et al., Applied Physics Letters, 2012). No measured shift was compared for Zr.", "limits": "There is no silicon channel, gate metal or fixed charge, and the layer was put at the interface by hand. The potentials have no explicit long-range electrostatics. PET-MAD's energies favour large dipoles more than r²SCAN's do, so it probably exaggerates differences between layers. The slab's free faces can set its gap. The melt's height is fixed by an assumed volume for each oxide, which the added thickness mostly repeats.", "note": "This is one small glass. Its step scatters from glass to glass by 0.6 to 1.2 V, depending on the layer, so only the mean of many is a prediction. A state's shares are of its weight inside VASP's PAW spheres, and another division would give other shares.", "zero_of_the_shifts": "The blank only adds HfO₂ to HfO₂, which should shift nothing, yet its vacuum step lies 0.26 ± 0.05 V from that of the stack with no layer, for an unknown cause. So the zero of these shifts is unsure by about that much, and those from the blank were mostly more negative than the measured ones. This layer's mean shift is negative from the blank and positive from the stack with no layer, so the calculation doesn't show which way it moves a threshold.", "threshold_shift_of_all_cells_V": {"mean": -0.244, "standard_error": 0.07, "cells": 128, "mean_from_the_stack_with_no_layer": 0.021}, "r2SCAN": {"vacuum_step_hafnia_less_silica_eV": -1.645, "slab_gap_eV": 3.996, "highest_filled_state_shares": {"O": 0.91, "Si": 0.0, "Hf": 0.01, "Gd": 0.07, "Zr": 0.0}, "lowest_empty_state_shares": {"O": 0.18, "Si": 0.0, "Hf": 0.82, "Gd": 0.0, "Zr": 0.0}, "threshold_shift_V": 0.555, "largest_force_left_eV_per_angstrom": 0.104, "dopants": {"Gd": {"effective_coordination_number": 5.26, "oxygen_bond_angstrom": 2.268, "share_of_its_oxygens_on_Si": 0.59, "share_of_its_oxygens_on_Hf": 0.44}, "Zr": {"effective_coordination_number": 6.13, "oxygen_bond_angstrom": 2.136, "share_of_its_oxygens_on_Si": 0.31, "share_of_its_oxygens_on_Hf": 0.62}}, "Si_O_Si_bridges": 38, "oxygens_on_one_Si": 20, "O_O_bonds": 0}, "structure_from_the_learned_potentials": {"cell_angstrom": [10.5, 10.5, 29.0], "elements": "O O O Si O O Si Si O O O O O O Si O O Si Si O O O Si O O Si Si Si Si O O O Si Si O O O O O O O O O Si O Si O O O O O O Si Si Si O Si O Si O Si O O Si O Si Si O O O O O O O Hf Hf O O O Hf O O O Hf O Hf Hf O O O O Hf O Hf O O Hf O Hf O Hf O O Hf O Hf O O O O O O Hf O O O O Hf Hf Hf O O O O O Hf O Hf O O O Hf Hf Hf O O Hf O Hf O O O O O O Gd O Gd O Zr O Gd O O Gd O O O Zr O O Gd O Gd O", "tags": "010101000100110001111001111100000010100001110011001100111000000011110011212111122111122221111111211112222122122221112211222111121211211221221121111111111111111111111", "positions_angstrom": [[1.491, 1.993, 8.757], [3.937, 7.037, 11.888], [9.067, 2.102, 5.252], [4.134, 7.207, 15.663], [9.126, 8.83, 7.409], [1.389, 5.782, 11.689], [10.117, 4.784, 8.133], [3.852, 3.66, 6.42], [1.049, 8.034, 7.476], [1.668, 8.167, 12.592], [8.272, 7.332, 5.409], [5.706, 0.946, 7.978], [7.278, 2.195, 9.609], [0.39, 10.201, 8.55], [5.2, 6.271, 7.035], [8.322, 10.027, 5.214], [3.523, 3.583, 7.98], [0.778, 0.812, 9.611], [2.181, 2.026, 15.055], [3.555, 2.849, 14.733], [7.467, 8.008, 11.2], [2.605, 4.09, 5.508], [10.39, 8.672, 8.412], [1.881, 0.066, 10.603], [0.856, 6.499, 15.575], [0.906, 4.392, 11.01], [7.647, 6.614, 12.191], [1.315, 6.834, 17.053], [1.323, 4.971, 5.883], [8.034, 4.657, 5.605], [4.728, 7.453, 6.029], [4.507, 6.543, 8.482], [7.152, 0.854, 8.73], [3.943, 8.838, 6.325], [2.367, 7.454, 9.926], [4.949, 4.838, 6.331], [10.22, 4.666, 9.755], [9.481, 3.463, 7.429], [6.614, 1.457, 5.533], [8.233, 0.871, 7.51], [0.058, 4.29, 5.143], [7.568, 10.069, 9.71], [1.367, 1.473, 13.704], [3.714, 7.893, 9.142], [1.112, 4.947, 7.511], [1.286, 8.006, 5.863], [2.278, 3.781, 10.365], [3.816, 1.588, 9.903], [4.82, 10.1, 5.898], [6.773, 6.34, 7.296], [10.491, 3.498, 11.983], [9.726, 8.304, 9.853], [9.26, 3.594, 5.812], [5.319, 1.043, 6.388], [2.844, 2.761, 9.222], [4.111, 5.731, 15.048], [3.503, 0.156, 10.65], [9.29, 6.03, 7.494], [9.034, 8.709, 5.784], [0.013, 8.662, 5.135], [8.076, 6.075, 6.412], [2.578, 8.879, 5.475], [1.52, 6.485, 5.386], [8.101, 0.973, 5.888], [6.644, 7.209, 13.397], [2.372, 7.095, 11.565], [8.558, 9.17, 10.691], [9.127, 6.499, 12.724], [3.565, 8.89, 7.904], [4.25, 2.17, 5.992], [4.304, 9.208, 10.123], [9.228, 9.929, 11.968], [7.036, 5.146, 23.158], [3.365, 6.947, 19.957], [4.324, 5.384, 23.258], [4.753, 8.451, 19.69], [8.695, 8.292, 15.299], [5.729, 7.329, 16.228], [8.182, 4.931, 17.826], [4.441, 1.481, 23.298], [8.348, 0.032, 23.3], [3.908, 9.909, 18.546], [7.722, 3.865, 20.084], [6.958, 0.029, 18.1], [8.117, 1.778, 18.169], [7.106, 7.074, 22.472], [1.542, 3.34, 21.689], [5.402, 7.096, 23.691], [0.122, 3.264, 23.278], [6.363, 10.013, 13.633], [10.125, 1.419, 10.531], [9.971, 8.476, 19.599], [4.139, 8.462, 14.625], [9.562, 10.104, 16.008], [8.531, 1.026, 20.893], [6.397, 3.177, 15.78], [9.698, 8.854, 23.093], [2.729, 0.611, 15.711], [4.196, 5.146, 19.4], [8.825, 9.856, 18.516], [6.908, 3.389, 18.216], [8.164, 7.832, 23.865], [8.451, 5.956, 21.327], [9.314, 4.883, 22.852], [5.831, 1.73, 21.865], [4.377, 1.381, 19.248], [2.855, 1.89, 22.216], [5.034, 5.171, 21.443], [0.777, 10.082, 19.812], [2.47, 4.796, 22.695], [3.119, 10.273, 23.457], [8.623, 8.787, 21.383], [6.526, 3.652, 21.71], [2.975, 7.346, 16.864], [3.554, 9.476, 21.136], [7.265, 10.328, 16.109], [10.397, 6.543, 23.338], [4.314, 8.71, 22.928], [6.898, 6.648, 17.91], [6.778, 8.579, 14.919], [4.771, 3.431, 23.773], [5.632, 10.291, 23.418], [8.159, 3.071, 22.756], [10.316, 3.277, 19.01], [8.676, 7.103, 18.829], [9.446, 5.269, 19.521], [5.813, 6.581, 19.535], [9.525, 1.575, 22.635], [0.112, 0.716, 17.352], [0.346, 0.126, 23.245], [0.362, 6.831, 20.209], [1.578, 3.519, 17.986], [6.968, 10.391, 21.792], [4.594, 4.048, 15.919], [3.408, 4.24, 17.583], [3.017, 7.124, 23.154], [1.828, 10.494, 21.724], [2.493, 4.084, 20.031], [1.434, 6.601, 21.946], [5.939, 8.545, 21.525], [0.506, 1.647, 21.135], [0.08, 4.718, 21.279], [0.976, 8.57, 22.061], [6.336, 8.63, 18.284], [0.923, 5.526, 17.982], [2.004, 10.111, 17.555], [1.337, 2.912, 16.111], [8.296, 3.527, 10.878], [2.478, 1.69, 18.673], [9.953, 1.372, 12.617], [5.533, 1.611, 17.729], [2.5, 9.87, 13.843], [5.95, 0.112, 19.941], [3.945, 0.001, 12.196], [5.334, 8.637, 12.121], [5.628, 4.989, 17.669], [7.19, 5.292, 11.427], [0.677, 8.197, 17.768], [9.863, 1.26, 19.226], [5.264, 3.249, 19.714], [9.198, 0.912, 14.598], [7.076, 1.49, 14.444], [8.155, 2.236, 12.648], [10.471, 7.499, 13.966], [0.655, 9.404, 15.067]]}, "structure_after_r2SCAN": {"cell_angstrom": [10.5, 10.5, 29.0], "elements": "O O O Si O O Si Si O O O O O O Si O O Si Si O O O Si O O Si Si Si Si O O O Si Si O O O O O O O O O Si O Si O O O O O O Si Si Si O Si O Si O Si O O Si O Si Si O O O O O O O Hf Hf O O O Hf O O O Hf O Hf Hf O O O O Hf O Hf O O Hf O Hf O Hf O O Hf O Hf O O O O O O Hf O O O O Hf Hf Hf O O O O O Hf O Hf O O O Hf Hf Hf O O Hf O Hf O O O O O O Gd O Gd O Zr O Gd O O Gd O O O Zr O O Gd O Gd O", "tags": "010101000100110001111001111100000010100001110011001100111000000011110011212111122111122221111111211112222122122221112211222111121211211221221121111111111111111111111", "positions_angstrom": [[1.491, 1.993, 8.757], [3.925, 6.925, 11.739], [9.067, 2.102, 5.252], [4.261, 6.888, 15.471], [9.126, 8.83, 7.409], [1.385, 5.694, 11.692], [10.117, 4.784, 8.133], [3.852, 3.66, 6.42], [1.049, 8.034, 7.476], [1.634, 8.065, 12.438], [8.272, 7.332, 5.409], [5.706, 0.946, 7.978], [7.266, 2.154, 9.646], [0.411, 10.192, 8.527], [5.2, 6.271, 7.035], [8.322, 10.027, 5.214], [3.523, 3.583, 7.98], [0.791, 0.793, 9.594], [2.326, 1.774, 14.913], [3.713, 2.566, 14.576], [7.499, 7.904, 11.09], [2.605, 4.09, 5.508], [10.39, 8.672, 8.412], [1.901, 0.059, 10.595], [0.991, 6.114, 15.364], [0.936, 4.301, 10.994], [7.658, 6.46, 12.003], [1.453, 6.433, 16.849], [1.323, 4.971, 5.883], [8.034, 4.657, 5.605], [4.728, 7.453, 6.029], [4.507, 6.543, 8.482], [7.152, 0.854, 8.73], [3.943, 8.838, 6.325], [2.306, 7.391, 9.834], [4.949, 4.838, 6.331], [10.261, 4.618, 9.752], [9.481, 3.463, 7.429], [6.614, 1.457, 5.533], [8.233, 0.871, 7.51], [0.058, 4.29, 5.143], [7.539, 10.025, 9.679], [1.471, 1.246, 13.586], [3.682, 7.86, 9.115], [1.112, 4.947, 7.511], [1.286, 8.006, 5.863], [2.33, 3.755, 10.358], [3.835, 1.554, 9.864], [4.82, 10.1, 5.898], [6.773, 6.34, 7.296], [10.593, 3.356, 11.971], [9.742, 8.266, 9.833], [9.26, 3.594, 5.812], [5.319, 1.043, 6.388], [2.867, 2.738, 9.207], [4.254, 5.424, 14.824], [3.53, 0.127, 10.619], [9.29, 6.03, 7.494], [9.034, 8.709, 5.784], [0.013, 8.662, 5.135], [8.076, 6.075, 6.412], [2.578, 8.879, 5.475], [1.52, 6.485, 5.386], [8.101, 0.973, 5.888], [6.723, 7.013, 13.262], [2.358, 6.993, 11.449], [8.549, 9.116, 10.633], [9.148, 6.195, 12.462], [3.565, 8.89, 7.904], [4.25, 2.17, 5.992], [4.266, 9.152, 10.092], [9.219, 9.847, 11.918], [7.203, 4.713, 22.913], [3.543, 6.549, 19.758], [4.49, 4.95, 23.013], [4.934, 8.057, 19.463], [8.783, 7.979, 15.128], [5.843, 6.991, 16.055], [8.321, 4.53, 17.624], [4.607, 1.048, 23.052], [8.514, -0.401, 23.055], [4.096, 9.516, 18.324], [7.87, 3.443, 19.856], [7.131, -0.355, 17.935], [8.27, 1.392, 17.988], [7.272, 6.641, 22.226], [1.708, 2.906, 21.444], [5.569, 6.663, 23.446], [0.288, 2.83, 23.032], [6.424, 9.764, 13.554], [10.097, 1.35, 10.487], [10.132, 8.052, 19.35], [4.251, 8.183, 14.482], [9.67, 9.78, 15.884], [8.69, 0.575, 20.657], [6.534, 2.896, 15.724], [9.865, 8.421, 22.848], [2.871, 0.355, 15.563], [4.384, 4.758, 19.2], [9.028, 9.457, 18.212], [7.042, 2.993, 17.969], [8.331, 7.399, 23.619], [8.618, 5.523, 21.082], [9.481, 4.45, 22.606], [5.998, 1.297, 21.619], [4.544, 0.965, 19.057], [3.021, 1.457, 21.971], [5.201, 4.737, 21.198], [0.939, 9.66, 19.583], [2.636, 4.363, 22.45], [3.285, 9.839, 23.212], [8.79, 8.354, 21.138], [6.692, 3.219, 21.464], [3.097, 6.992, 16.668], [3.724, 9.062, 20.899], [7.409, 10.0, 15.958], [10.564, 6.11, 23.092], [4.48, 8.277, 22.682], [7.064, 6.262, 17.702], [6.863, 8.313, 14.808], [4.938, 2.998, 23.527], [5.798, 9.858, 23.172], [8.326, 2.637, 22.511], [10.48, 2.888, 18.815], [8.839, 6.696, 18.598], [9.594, 4.855, 19.305], [5.986, 6.205, 19.326], [9.692, 1.142, 22.389], [0.293, 0.395, 17.151], [0.513, -0.307, 23.0], [0.499, 6.418, 19.99], [1.755, 3.155, 17.846], [7.134, 9.957, 21.547], [4.727, 3.774, 15.75], [3.556, 3.904, 17.381], [3.184, 6.691, 22.908], [1.994, 10.061, 21.479], [2.659, 3.716, 19.819], [1.6, 6.168, 21.701], [6.105, 8.111, 21.279], [0.67, 1.223, 20.906], [0.252, 4.296, 21.05], [1.142, 8.137, 21.815], [6.537, 8.242, 18.081], [1.082, 5.13, 17.784], [2.16, 9.689, 17.334], [1.476, 2.632, 15.969], [8.33, 3.476, 10.896], [2.655, 1.314, 18.511], [10.034, 1.243, 12.576], [5.708, 1.174, 17.544], [2.576, 9.635, 13.71], [6.103, -0.328, 19.734], [4.037, -0.05, 12.138], [5.391, 8.506, 12.012], [5.772, 4.64, 17.49], [7.065, 5.215, 11.212], [0.805, 7.776, 17.577], [10.041, 0.87, 19.006], [5.414, 2.838, 19.479], [9.313, 0.619, 14.497], [7.158, 1.228, 14.348], [8.25, 2.138, 12.654], [10.533, 7.155, 13.802], [0.782, 9.067, 15.006]]}, "run_times": ["melt and quench of 2 cells with the learned potential PET-MAD, 64 runs (165 atoms): 2,067 to 12,737 s each on 4 vCPUs (AMD EPYC, Intel Xeon).", "r²SCAN relaxation in VASP, 128 runs (165 atoms): 1,001 to 4,158 s each on 16 vCPUs (AMD EPYC, Intel Xeon).", "HSE06 single point in VASP, 4 runs (165 atoms): 1,374 to 1,859 s each on 16 vCPUs (AMD EPYC, Intel Xeon)."]}